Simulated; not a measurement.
{"series": "Ti_i in monolayer WSe₂", "what_changes": "the biaxial strain", "about": "These values are gathered from the members' own records, and the series may have further members that aren't given here. A pair of members is compared in the methods that have both. The methods disagree on it if two put it in opposite orders, each by more than any stated margin, and it's otherwise too close to tell if one is within that margin. Signs are counted likewise. A percentage is null where the mean size is within the margin. Agreement between methods doesn't show that they're right.", "quantities": [{"quantity": "the neutral defect's formation energy, with every element from its own phase, in eV", "methods_and_checks": ["Plane-wave DFT, of single defects or pairs in free-standing monolayers, in cells of 72 to 252 sites at Γ, with no spin–orbit coupling. Each charge's lowest shape and spin was searched for, and charged cells are corrected to a lone defect. HSE06, r²SCAN+rVV10 and rev-vdW-DF2 are relaxed on their own lattices. The screened hybrid, whose exact exchange follows the sheet's screening, is a single point on HSE06's structure. X_Y is X on a site of Y, v a vacancy, ad an adatom and i an interstitial. The levels missed their lab check, by about 15% of the gap against 12 that were measured on substrates, and ordered those no better than chance. HSE06's type of doping was right in 24 of 26 cases. No formation energy was checked against a measurement."], "members": [{"member": "-2%", "note": "At the charge 0 the same atoms were 2.4 eV lower as another defect, in HSE06, which isn't counted.", "HSE06": 4.36, "r²SCAN+rVV10": 4.29, "rev-vdW-DF2": 4.21}, {"member": "0%", "note": "At the charge 0 the same atoms were 0.9 eV lower as another defect, in HSE06, which isn't counted.", "HSE06": 3.15, "r²SCAN+rVV10": 3.12, "rev-vdW-DF2": 3.2}, {"member": "+2%", "HSE06": 1.94, "r²SCAN+rVV10": 1.99, "rev-vdW-DF2": 2.15}, {"member": "+4%", "HSE06": 0.85, "r²SCAN+rVV10": 0.97, "rev-vdW-DF2": 1.19}], "agreement": {"margin": 0.1, "all methods": {"on_each_member's_sign": {"agree": 4, "disagree": 0}, "on_each_pair's_order": {"agree": 6, "disagree": 0}}, "r²SCAN+rVV10 against HSE06": {"on_each_member's_sign": {"agree": 4, "disagree": 0}, "on_each_pair's_order": {"agree": 6, "disagree": 0}, "mean_difference": 0.0175, "mean_absolute_difference_as_percent_of_the_mean_size": 2.6, "mean_absolute_difference_in_changes_between_members_as_percent_of_their_mean_size": 5.5}, "rev-vdW-DF2 against HSE06": {"on_each_member's_sign": {"agree": 4, "disagree": 0}, "on_each_pair's_order": {"agree": 6, "disagree": 0}, "mean_difference": 0.112, "mean_absolute_difference_as_percent_of_the_mean_size": 7.3, "mean_absolute_difference_in_changes_between_members_as_percent_of_their_mean_size": 13.9}}}, {"quantity": "the (+1/0) level, in eV above the middle of each method's own gap", "methods_and_checks": ["Plane-wave DFT, of single defects or pairs in free-standing monolayers, in cells of 72 to 252 sites at Γ, with no spin–orbit coupling. Each charge's lowest shape and spin was searched for, and charged cells are corrected to a lone defect. HSE06, r²SCAN+rVV10 and rev-vdW-DF2 are relaxed on their own lattices. The screened hybrid, whose exact exchange follows the sheet's screening, is a single point on HSE06's structure. X_Y is X on a site of Y, v a vacancy, ad an adatom and i an interstitial. The levels missed their lab check, by about 15% of the gap against 12 that were measured on substrates, and ordered those no better than chance. HSE06's type of doping was right in 24 of 26 cases. No formation energy was checked against a measurement."], "members": [{"member": "-2%", "note": "HSE06's gap is 2.15 eV. At the charge 0 the same atoms were 2.4 eV lower as another defect, in HSE06, which isn't counted. This interstitial is highly metastable, and pushes one of the host's atoms off its site at only some charges. Each form is the lowest that stayed inside the sheet, so its levels and its stable and mid-gap charges may join different centres, and depend on which forms count.", "HSE06": -1.0, "screened hybrid": -0.91, "r²SCAN+rVV10": -0.86, "rev-vdW-DF2": -0.9}, {"member": "0%", "note": "HSE06's gap is 2.08 eV. At the charge 0 the same atoms were 0.9 eV lower as another defect, in HSE06, which isn't counted.", "HSE06": -0.89, "screened hybrid": -0.82, "r²SCAN+rVV10": -0.8, "rev-vdW-DF2": -0.82}, {"member": "+2%", "note": "HSE06's gap is 1.79 eV.", "HSE06": -0.8, "screened hybrid": -0.73, "r²SCAN+rVV10": -0.71, "rev-vdW-DF2": -0.74}, {"member": "+4%", "note": "HSE06's gap is 1.49 eV.", "HSE06": -0.74, "screened hybrid": -0.68, "r²SCAN+rVV10": -0.69, "rev-vdW-DF2": -0.7}], "agreement": {"margin": 0.1, "all methods": {"on_each_member's_sign": {"agree": 4, "disagree": 0}, "on_each_pair's_order": {"agree": 3, "disagree": 0, "too_close_to_tell": 3}}, "screened hybrid against HSE06": {"on_each_member's_sign": {"agree": 4, "disagree": 0}, "on_each_pair's_order": {"agree": 3, "disagree": 0, "too_close_to_tell": 3}, "mean_difference": 0.0725, "mean_absolute_difference_as_percent_of_the_mean_size": 8.5, "mean_absolute_difference_in_changes_between_members_as_percent_of_their_mean_size": 10.3}, "r²SCAN+rVV10 against HSE06": {"on_each_member's_sign": {"agree": 4, "disagree": 0}, "on_each_pair's_order": {"agree": 3, "disagree": 0, "too_close_to_tell": 3}, "mean_difference": 0.0925, "mean_absolute_difference_as_percent_of_the_mean_size": 10.8, "mean_absolute_difference_in_changes_between_members_as_percent_of_their_mean_size": 31.0}, "rev-vdW-DF2 against HSE06": {"on_each_member's_sign": {"agree": 4, "disagree": 0}, "on_each_pair's_order": {"agree": 3, "disagree": 0, "too_close_to_tell": 3}, "mean_difference": 0.0675, "mean_absolute_difference_as_percent_of_the_mean_size": 7.9, "mean_absolute_difference_in_changes_between_members_as_percent_of_their_mean_size": 21.8}}}, {"quantity": "the (0/-1) level, in eV above the middle of each method's own gap", "methods_and_checks": ["Plane-wave DFT, of single defects or pairs in free-standing monolayers, in cells of 72 to 252 sites at Γ, with no spin–orbit coupling. Each charge's lowest shape and spin was searched for, and charged cells are corrected to a lone defect. HSE06, r²SCAN+rVV10 and rev-vdW-DF2 are relaxed on their own lattices. The screened hybrid, whose exact exchange follows the sheet's screening, is a single point on HSE06's structure. X_Y is X on a site of Y, v a vacancy, ad an adatom and i an interstitial. The levels missed their lab check, by about 15% of the gap against 12 that were measured on substrates, and ordered those no better than chance. HSE06's type of doping was right in 24 of 26 cases. No formation energy was checked against a measurement."], "members": [{"member": "-2%", "note": "HSE06's gap is 2.15 eV. At the charge -1, r²SCAN+rVV10 has another shape or spin than HSE06, and rev-vdW-DF2 starts from that. At the charge 0 the same atoms were 2.4 eV lower as another defect, in HSE06, which isn't counted. At the charge -1 the same atoms were 0.9 eV lower as another defect, in r²SCAN+rVV10's rough search, which isn't counted. This interstitial is highly metastable, and pushes one of the host's atoms off its site at only some charges. Each form is the lowest that stayed inside the sheet, so its levels and its stable and mid-gap charges may join different centres, and depend on which forms count.", "HSE06": 1.08, "screened hybrid": 0.95, "r²SCAN+rVV10": 1.04}, {"member": "0%", "note": "HSE06's gap is 2.08 eV. At the charge 0 the same atoms were 0.9 eV lower as another defect, in HSE06, which isn't counted. At the charge -1 the same atoms were 0.2 eV lower as another defect, in r²SCAN+rVV10's rough search, which isn't counted.", "HSE06": 0.8, "screened hybrid": 0.84, "r²SCAN+rVV10": 0.83, "rev-vdW-DF2": 0.84}, {"member": "+2%", "note": "HSE06's gap is 1.79 eV.", "HSE06": 0.75, "screened hybrid": 0.81, "r²SCAN+rVV10": 0.8, "rev-vdW-DF2": 0.83}, {"member": "+4%", "note": "HSE06's gap is 1.49 eV.", "HSE06": 0.64, "screened hybrid": 0.71, "r²SCAN+rVV10": 0.67, "rev-vdW-DF2": 0.74}], "agreement": {"margin": 0.1, "all methods": {"on_each_member's_sign": {"agree": 4, "disagree": 0}, "on_each_pair's_order": {"agree": 3, "disagree": 0, "too_close_to_tell": 3}}, "screened hybrid against HSE06": {"on_each_member's_sign": {"agree": 4, "disagree": 0}, "on_each_pair's_order": {"agree": 4, "disagree": 0, "too_close_to_tell": 2}, "mean_difference": 0.01, "mean_absolute_difference_as_percent_of_the_mean_size": 9.2, "mean_absolute_difference_in_changes_between_members_as_percent_of_their_mean_size": 45.3}, "r²SCAN+rVV10 against HSE06": {"on_each_member's_sign": {"agree": 4, "disagree": 0}, "on_each_pair's_order": {"agree": 5, "disagree": 0, "too_close_to_tell": 1}, "mean_difference": 0.0175, "mean_absolute_difference_as_percent_of_the_mean_size": 4.6, "mean_absolute_difference_in_changes_between_members_as_percent_of_their_mean_size": 19.7}, "rev-vdW-DF2 against HSE06": {"on_each_member's_sign": {"agree": 3, "disagree": 0}, "on_each_pair's_order": {"agree": 0, "disagree": 0, "too_close_to_tell": 3}, "mean_difference": 0.0733, "mean_absolute_difference_as_percent_of_the_mean_size": 10.0, "mean_absolute_difference_in_changes_between_members_as_percent_of_their_mean_size": 37.5}}}]}